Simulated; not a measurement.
{"formula": "C16H12N2S4", "space_group": "P-1", "property": "orbital make-up of the electronic states", "method": {"name": "r²SCAN+rVV10, with Löwdin's projections of the states", "program": "our DFT code", "known_error": "In our tests on 61 crystals, our DFT code and VASP agreed within 0.05 eV on a centre and 1 point on a share nine times in ten, but another choice of orbitals often changes a share by 10 to 60% of itself, and typically moves a centre by 0.1 eV, or by 0.3 for an early metal's d and 0.7 for a metal's p."}, "notes": ["Our DFT code projects the states on free atoms' orbitals, made orthogonal by Löwdin's method, and our own script averages over energy, so counts and shares are approximate.", "A shell's centre is the mean energy of the middle 80% of its filled states, over all its element's atoms, and its marks are the means around their 10% and 90% points. Its count includes its share of the bonds, so a formally empty shell has one too.", "Energies are from the valence-band top, and states are counted down to −12 eV. A shell may have gaps between its marks, so its centre is a mean and needn't be a level. Weight in a distant band can pull a mark far out, and the centre too.", "The shares of the highest filled and the lowest empty state are means over any states that are degenerate with them. Those within 0.3 eV can differ, since a flatter band nearby can outweigh that state.", "The rest of the states lies in shells that aren't named, such as most elements' outer s, or in no orbital, as between the atoms.", "The remaining notes are on the crystal's structure and ground state.", "In a crystal of molecules, the gap in r²SCAN+rVV10 was typically 35 to 45% narrower than by G₀W₀ in our tests."], "caution": "Some of these results are doubtful; see the notes after them.", "structure": {"cell": {"a": 7.346, "b": 9.948, "c": 11.28, "alpha": 101.8, "beta": 103.66, "gamma": 99.99}, "sites": [["C", "2i", 0.1147, 0.2423, 0.4113], ["C", "2i", 0.1342, 0.0223, 0.2337], ["C", "2i", 0.1625, 0.7817, 0.1542], ["C", "2i", 0.1668, 0.8226, 0.2825], ["C", "2i", 0.179, 0.6482, 0.0986], ["C", "2i", 0.1883, 0.726, 0.3559], ["C", "2i", 0.2009, 0.5538, 0.1734], ["C", "2i", 0.2054, 0.5926, 0.3006], ["C", "2i", 0.3085, 0.4312, 0.6993], ["C", "2i", 0.3199, 0.2844, 0.498], ["C", "2i", 0.3322, 0.1997, 0.6926], ["C", "2i", 0.3335, 0.2448, 0.8189], ["C", "2i", 0.3453, 0.0628, 0.643], ["C", "2i", 0.3494, 0.1548, 0.8983], ["C", "2i", 0.3615, 0.9735, 0.7226], ["C", "2i", 0.3633, 0.0184, 0.8485], ["H", "2i", 0.0296, 0.1517, 0.4299], ["H", "2i", 0.0443, 0.3305, 0.4217], ["H", "2i", 0.175, 0.6185, 0], ["H", "2i", 0.1915, 0.7556, 0.4545], ["H", "2i", 0.2155, 0.449, 0.1327], ["H", "2i", 0.2239, 0.5183, 0.3581], ["H", "2i", 0.3382, 0.0263, 0.5443], ["H", "2i", 0.3513, 0.1902, 0.9963], ["H", "2i", 0.3728, 0.8663, 0.6871], ["H", "2i", 0.3742, 0.9454, 0.9076], ["H", "2i", 0.3975, 0.2027, 0.4771], ["H", "2i", 0.3989, 0.3825, 0.4874], ["N", "2i", 0.1511, 0.9592, 0.3244], ["N", "2i", 0.3192, 0.3055, 0.6295], ["S", "2i", 0.1097, 0.1949, 0.2469], ["S", "2i", 0.1357, 0.9213, 0.0869], ["S", "2i", 0.2952, 0.5777, 0.6524], ["S", "2i", 0.3146, 0.4192, 0.8519]], "relaxed_in": "r²SCAN+rVV10", "starting_structure": "a measured one from the Crystallography Open Database"}, "values": {"filled_shells": {"C 2p": {"electrons_per_atom": 2.8, "centre_eV": -5.46, "lower_mark_eV": -9.8, "upper_mark_eV": -1.6}, "H 1s": {"electrons_per_atom": 0.7, "centre_eV": -6.25, "lower_mark_eV": -10.4, "upper_mark_eV": -3.7}, "N 2p": {"electrons_per_atom": 3.4, "centre_eV": -5.37, "lower_mark_eV": -10.6, "upper_mark_eV": -1.4}, "S 3p": {"electrons_per_atom": 4.0, "centre_eV": -3.21, "lower_mark_eV": -7.4, "upper_mark_eV": -0.5}}, "shares_within_0.3_eV_of_the_valence_band_top_percent": {"S 3p": 57, "C 2p": 33, "N 2p": 9, "H 1s": 1, "the rest": 1}, "shares_within_0.3_eV_of_the_conduction_band_bottom_percent": {"C 2p": 59, "S 3p": 24, "N 2p": 8, "H 1s": 2, "the rest": 8}, "shares_of_the_highest_filled_state_percent": {"S 3p": 58, "C 2p": 32, "N 2p": 8, "the rest": 1}, "shares_of_the_lowest_empty_state_percent": {"C 2p": 55, "S 3p": 25, "N 2p": 9, "H 1s": 2, "the rest": 9}}, "ground_state": {"method": "r²SCAN+rVV10", "program": "our DFT code", "energy_above_hull_meV_per_atom": 192, "magnetic_order": "none"}, "notes_on_the_results": {"notes": ["What a shell has below the lowest energy that is counted, as in the 2s bands of N, O and F, is left out, so its count can be short. That limit may run through a band here, so the marks and centres of H 1s and N 2p may depend on it.", "The remaining notes are on the crystal's structure and ground state.", "Its volume ends 6% smaller than in the measured structure from which it began. The calculation leaves out thermal and zero-point expansion."]}, "run_times": {"this_property": ["Our DFT code, r²SCAN+rVV10 single point with density of states (68 atoms, 36 k-points, 288-point k-mesh for the density of states): 2.1 min on 16 vCPUs (AMD EPYC)."]}}